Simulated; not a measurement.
{"formula": "CsIn2NpBr6", "space_group": "R3", "property": "refractive index and optical absorption", "method": {"name": "r²SCAN+rVV10 by independent particles, moved to HSE06's gap, without excitons, local fields, phonons or spin–orbit coupling", "program": "dft", "known_error": "We have no test on magnets, and in our tests on 54 other crystals with direct gaps over 1.2 eV, it missed the refractive index measured below the gap by 3% on average."}, "notes": ["In a magnet one shift for all transitions is crude, and those within an ion's own shell, which colour many such crystals, are missing. With Np, spin–orbit coupling could lower the edge by anything from almost nothing to about 1.2 eV, and no value from this spectrum is corrected for that. If p, d or f levels of Np form a band edge, spin–orbit coupling mixes them, which can brighten a weak or forbidden transition, though not one that parity forbids, and can shrink the spread between polarisations. r²SCAN+rVV10 misplaces the f levels of Np, so the transitions from or to them are unreliable.", "Spin–orbit coupling, which is left out, splits a partly filled f shell, and may change the gap and this spectrum markedly.", "The onsets share the error of HSE06's gap. We have no test on such magnets, and in our tests on four magnetic dioxides of actinides HSE06 missed the measured gap by 0.3 eV on average.", "Coordinates of k are in the reciprocal axes of the conventional cell.", "The remaining notes are on the crystal's structure and ground state.", "A partly filled 5f shell has several states in r²SCAN, and a calculation can end in one that is up to 0.1 eV per atom above the lowest, with another gap and another ranking of the magnetic orders.", "The ground state's moments on neptunium are the spins alone, without the orbital moments that spin–orbit coupling brings. The real moments on neptunium, and their order, may be quite different, or they may vanish.", "r²SCAN puts the filled 5f levels of neptunium too high and the empty ones too low, so the real gap may be much wider than r²SCAN's, as it was by 1.5 to 2 eV in our tests of three dioxides.", "r²SCAN+rVV10 can choose the wrong magnetic order, or give one to a crystal that really has none."], "caution": "Some of these results are doubtful; see the notes after them.", "structure": {"cell": {"a": 8.374, "c": 19.125}, "sites": [["Cs", "3a", 0, 0, 0], ["In", "3a", 0, 0, 0.2379], ["In", "3a", 0, 0, 0.7628], ["Np", "3a", 0, 0, 0.5432], ["Br", "9b", 0.0717, 0.3443, 0.1341], ["Br", "9b", 0.1024, 0.7151, 0.3134]], "relaxed_in": "r²SCAN+rVV10", "starting_structure": "a calculated one from the Alexandria database"}, "values": {"refractive_index_at_long_wavelengths": 1.88, "electronic_permittivity": 3.54, "refractive_index_at_589_nm": 1.93, "refractive_index_at_589_nm_by_polarisation": {"across c": 1.94, "along c": 1.93}, "birefringence_at_long_wavelengths": 0.004, "birefringence_at_589_nm": 0.003, "abbe_number": 24, "onset_of_direct_absorption_at_1_per_μm_eV": 3.88, "onset_above_band_gap_eV": 0.4, "onset_of_direct_absorption_at_10_per_μm_eV": 4.66, "direct_absorption_at_589_nm_per_μm": 0, "efficiency_of_an_ideal_solar_cell_0.5_μm_thick_by_direct_absorption_percent": 0.2}, "ground_state": {"method": "r²SCAN+rVV10", "program": "dft", "energy_above_hull_meV_per_atom": 80, "magnetic_order": "ferromagnetic", "kind_of_order_is_decided_in_this_method": false}, "notes_on_the_results": {"notes": ["Every transition is moved up by 1.70 eV, which makes the least direct gap 3.63 eV, as in HSE06. The band gap in HSE06 is 3.48 eV, and without phonons nothing is absorbed between the two.", "The transition across r²SCAN+rVV10's least direct gap, at the zone-boundary point k = (0, 0, 1.5), is forbidden or nearly so: its Kane energy 2|p|²/m is under 0.01 eV. The first transition at that point whose mean Kane energy is 1 eV or more lies 2.06 eV higher.", "Some polarisation reaches 1 per μm at 3.64 eV, but from 3.65 to 3.86 eV none does, and only at 3.89 eV do they all. By axis, it is first reached at 3.89 eV across c and 3.64 eV along c. In between, the strongest absorption falls back to 0.06 per μm, at 3.70 eV.", "Up to 11 eV, the mean ε₂, smoothed by 0.1 eV, has peaks of 4.6 at 5.8 eV, 5.3 at 7.2 eV and 3.6 at 10.3 eV.", "A weaker band lies below the main absorption, and the onset at 1 per μm may be either's.", "The remaining notes are on the crystal's structure and ground state.", "The crystal's relaxation moved far from the starting structure.", "The magnetic order is undecided, since the lowest states are too close to rank with confidence. The spins lie 8.0 Å or more apart and hardly couple, so they would be paramagnetic at all but the lowest temperatures."]}, "run_times": {"this_property": ["HSE06 single point with band energies, 2 runs (10 atoms, 3×3×3 k-mesh, bands at 3 k-points, spin-polarised): 3.3 to 3.4 min each on 16 vCPUs (Intel Xeon).", "PBEsol+U single point, 3 runs (10 atoms, 9 k-points, spin-polarised): 6 to 30 s each on 4 vCPUs (AMD EPYC), summing to 51 s.", "PBEsol+U search for the lowest filling of the orbitals (10 atoms, 9 k-points, spin-polarised, light settings): 21 s on 4 vCPUs (AMD EPYC).", "r²SCAN+rVV10 single point with independent-particle optics, 2 runs (10 atoms, 128 k-points, spin-polarised): 89 s (1 k-point for the optics, 34 empty bands) and 15 min (78 empty bands, k·p interpolation between the k-points) on 16 vCPUs (Intel Xeon).", "Together these used 6.4 vCPU-hours."]}}